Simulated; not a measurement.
{"formula": "CsBr", "space_group": "Pm-3m", "property": "the optical frequencies, with the atoms that move in each", "method": {"name": "lattice dynamics at Γ, starting from the crystal as relaxed in BEEF-vdW", "program": "VASP 6.6.1", "run_in": "BEEF-vdW", "as_run": ["VASP calculated the vibrations at Γ from displacements in BEEF-vdW, for the relaxed crystal."], "in_general": "The harmonic frequencies at the zone centre of the primitive cell are calculated in the ground state's own method and magnetic order, for a metal or an insulator. They leave out the longitudinal shift, anharmonicity and the rest of the zone, so they can't show that a crystal is stable. Against 15 or more crystals' measurements, r²SCAN's and HSE06's highest frequency was typically 2 or 3% off, more if soft. Our DFT code gives the force constants, or VASP the forces on displaced atoms, from which our own scripts take them. The scripts impose the crystal's symmetry and the acoustic sum rule, and find the modes."}, "notes": ["VASP calculated the vibrations at Γ from displacements in BEEF-vdW, for the relaxed crystal."], "values": {"lowest_optical_vibration_at_Γ_in_cm⁻¹": 54, "highest_vibration_at_Γ_without_the_longitudinal_shift_in_cm⁻¹": 54}, "structure": {"cell": {"a": 4.459}, "sites": [["Cs", "1a", 0, 0, 0], ["Br", "1b", 0.5, 0.5, 0.5]], "relaxed_in": "BEEF-vdW", "starting_structure": "a measured one from the Crystallography Open Database"}, "notes_on_the_results": {"notes": ["Optical vibrations at Γ in cm⁻¹: 54 (×3). Its kinetic energy is 62% Br and 38% Cs. In a polar crystal these are the transverse frequencies.", "Each element's frequency in cm⁻¹, if one of its atoms moved in every primitive cell, all in step, with the other atoms held, as a root mean square over sites and directions: Cs 33 and Br 43. The root mean square of all the frequencies at Γ, with the three acoustic ones as zero, is 38 cm⁻¹."]}, "run_times": {"this_calculation": ["VASP, BEEF-vdW forces in one displaced cell for Γ phonons, 2 runs (2 atoms, 5×5×5 k-mesh): 25 s each on 16 vCPUs (AMD EPYC)."]}}